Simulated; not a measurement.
{"formula": "MoFePt2", "space_group": "I4/mmm", "property": "plasma frequency and Fermi velocity", "method": {"name": "r²SCAN", "program": "The DFT code and BoltzTraP2 26.3.1", "known_error": "In our tests on 28 metals, its plasma frequencies missed the measured ones by 13% in the median and were mostly too high, most of all in the magnets Fe and FeSn, at 1.7 and 2.6 times the measured."}, "notes": ["BoltzTraP2 interpolated the bands from 2041 irreducible k-points. The sums over the Fermi surface are at 300 K, without spin–orbit coupling. The plasma frequency is Drude's, unscreened. All electrons are taken to have one mean free path λ, which isn't calculated. Correlations that make electrons heavier are left out.", "These are the figures of the magnetic order that is given, and can change much with that order.", "The remaining notes are on the crystal's structure and ground state.", "r²SCAN puts the magnetic metals Cr, Fe and Co too low in energy beside many of their compounds, so one that has been made can seem unstable, most of all where that element is among its competing phases.", "r²SCAN can give a metal moments that are too large, or that the real one lacks, and can choose the wrong order."], "structure": {"cell": {"a": 3.838, "c": 7.889}, "sites": [["Mo", "2a", 0, 0, 0], ["Fe", "2b", 0, 0, 0.5], ["Pt", "4d", 0, 0.5, 0.25]], "relaxed_in": "r²SCAN", "starting_structure": "a calculated one from the Alexandria database"}, "values": {"plasma_frequency_eV": 3.97, "rms_fermi_velocity_1e5_m_per_s": 4.02, "resistivity_times_mean_free_path_1e-16_ohm_m2": 14.1, "lowest_plasma_frequency_eV": 3.94, "highest_plasma_frequency_eV": 4.03, "resistivity_times_mean_free_path_along_best_axis_1e-16_ohm_m2": 13.9, "resistivity_times_mean_free_path_along_worst_axis_1e-16_ohm_m2": 14.5, "spin_polarisation_of_current_percent": -28}, "ground_state": {"method": "r²SCAN", "program": "dft", "energy_above_hull_meV_per_atom": 79, "magnetic_order": "ferrimagnetic"}, "notes_on_the_results": {"notes": ["The plasma frequency is 3.94 eV in the ab plane and 4.03 along c, with a root mean square of 3.97.", "The resistivity times λ is 13.9 × 10⁻¹⁶ Ω m² in the ab plane and 14.5 along c, with a harmonic mean of 14.1.", "The mean plasma frequency is 2.38 eV for the majority spin and 3.18 eV for the minority spin, which add in squares. In these sums the two spins have 0.19 and 0.35 states per eV and atom, with root-mean-square velocities of 4.03 and 4.01 × 10⁵ m/s. With one relaxation time, the current's spin polarisation is 28%, in favour of the minority spin."]}, "run_times": {"this_property": ["r²SCAN single point with band energies (4 atoms, 3,456 k-points, bands at 114 k-points, spin-polarised): 41 s on 4 vCPUs (Intel Xeon).", "r²SCAN single point with band energies, 8 runs (4 atoms, 3,456 k-points, spin-polarised): from 16 s (bands at 320 k-points) to 36 s (bands at 301 k-points) on 16 vCPUs (Intel Xeon), summing to 3.1 min.", "BoltzTraP2, band interpolation and Boltzmann transport, 4 runs (4 atoms, 10 bands): from 12 s (114 irreducible k-points) to 36 s (2,041 irreducible k-points) on 4 vCPUs (Intel Xeon), summing to 78 s.", "Together these used 58 vCPU-minutes."]}}